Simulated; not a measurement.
{"formula": "AgZnGa2", "space_group": "C2/c", "property": "relaxed structure and formation energy", "method": {"name": "r²SCAN", "program": "dft", "known_error": "On alloys and other crystals with few anions or none in our tests, it missed measured formation enthalpies by 0.05 eV per atom and volumes by 1.5% on average. Its competing phases and elements may have used any of our builds. Put on one zero, their energies agreed within 0.13 meV per atom in nine of ten, but about one magnetic run in fifty ended in another state."}, "notes": ["The hull is built from a list of measured and predicted phases of these elements, in the same method. Most of those were relaxed by a learned potential and then loosely by DFT, which in a few left the potential's cell as it was.", "In our tests the cohesive energies of 22 transition metals missed by 0.4 eV per atom on average, and a compound carries its elements' errors in proportion.", "The states at the Fermi level are averaged over about 0.1 eV.", "The formation energy is relative to fcc Ag, hcp Zn and α-Ga.", "Our list of phases has no other structure of this formula, so none was compared."], "caution": "Some of these results are doubtful; see the notes after them.", "structure": {"cell": {"a": 9.222, "b": 6.751, "c": 4.696, "beta": 112.55}, "sites": [["Ag", "4e", 0, 0.1645, 0.25], ["Zn", "4e", 0, 0.5987, 0.25], ["Ga", "8f", 0.2375, 0.1125, 0.7778]], "relaxed_in": "r²SCAN", "before_relaxation": {"source": "a calculated one from the Alexandria database", "space_group": "C2/c", "cell": {"a": 8.161, "b": 7.426, "c": 4.716, "beta": 91.11}, "sites": [["Ag", "4e", 0, 0.2243, 0.25], ["Zn", "4e", 0, 0.5899, 0.25], ["Ga", "8f", 0.1914, 0.1034, 0.7738]]}}, "values": {"formation_energy_eV_per_atom": 0.06, "energy_above_hull_meV_per_atom": 85, "cohesive_energy_eV_per_atom": 2.45, "band_gap_eV": 0.0, "states_at_fermi_level_per_eV_per_atom": 0.26, "unenhanced_sommerfeld_coefficient_mJ_per_K2_per_mol_of_atoms": 0.61, "density_g_per_cm3": 7.69, "volume_Å3_per_atom": 16.88, "magnetic_order": "none", "dimensions_of_bonding": 3, "is_polar": false, "nearest_neighbours_Å": {"Zn–Ga": 2.58, "Ag–Ga": 2.63}, "neighbours": {"Ag": "6 Ga (2 at 2.63, 2 at 2.84 and 2 at 2.90 Å), 3 Zn (2 at 2.84 and 1 at 2.93 Å) and 2 Ag at 3.23 Å", "Zn": "6 Ga (2 at 2.58, 2 at 2.86 and 2 at 2.90 Å), 2 Zn at 2.70 Å and 3 Ag (2 at 2.84 and 1 at 2.93 Å)", "Ga": "3 Zn (1 at 2.58, 1 at 2.86 and 1 at 2.90 Å), 3 Ag (1 at 2.63, 1 at 2.84 and 1 at 2.90 Å) and 4 Ga (1 at 2.74, 2 at 2.80 and 1 at 3.28 Å)"}, "lowest_mixture_of_other_formulas": [{"formula": "Ga", "share_of_atoms": 0.489}, {"formula": "Ag6Zn7", "space_group": "R-3m", "share_of_atoms": 0.443, "formation_energy_eV_per_atom": -0.052, "structure_is_from": "Alexandria"}, {"formula": "Ag4ZnGa", "space_group": "Pnma", "share_of_atoms": 0.068, "formation_energy_eV_per_atom": -0.036, "structure_is_from": "Alexandria"}], "energy_above_that_mixture_meV_per_atom": 85}, "notes_on_the_results": {"notes": ["DFT reaches this structure both by itself and after a learned potential has taken the relaxation's first steps. No distortion of lower symmetry was looked for, except any that an order of spins or orbitals brings, so the crystal may be unstable against one.", "The crystal's relaxation moved far from the starting structure.", "No lower state came from starting with parallel spins."]}, "run_times": {"relaxation_and_ground_state": ["The learned potential PET-MAD, first guess at the structure, which DFT may not use (8 atoms): 16 s on 4 vCPUs (Intel Xeon).", "r²SCAN single point, 5 runs (8 atoms): from 9 s (256 k-points, light settings) to 17 s (256 k-points, spin-polarised, light settings) on 4 vCPUs (Intel Xeon), summing to 64 s.", "r²SCAN single point (8 atoms, 704 k-points): 9 s on 16 vCPUs (Intel Xeon).", "r²SCAN relaxation, 3 runs (8 atoms): from 13 s (288 k-points, 6 steps) to 37 s (704 k-points, 12 steps) on 16 vCPUs (Intel Xeon), summing to 73 s.", "r²SCAN relaxation, 3 runs (8 atoms): from 16 s (96 k-points, 6 steps) to 31 s (108 k-points, 14 steps) on 4 vCPUs (Intel Xeon), summing to 64 s.", "r²SCAN single point with band energies (8 atoms, 336 k-points, bands at 496 k-points): 14 s on 16 vCPUs (Intel Xeon).", "Together these used 35 vCPU-minutes."]}}